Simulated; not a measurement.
{"formula": "Ca2MnRh4Ge3", "space_group": "P-4m2", "property": "plasma frequency and Fermi velocity", "method": {"name": "r²SCAN", "program": "The DFT code and BoltzTraP2 26.3.1", "known_error": "In our tests on 28 metals, its plasma frequencies missed the measured ones by 13% in the median and were mostly too high, most of all in the magnets Fe and FeSn, at 1.7 and 2.6 times the measured."}, "notes": ["BoltzTraP2 interpolated the bands from 160 irreducible k-points. The sums over the Fermi surface are at 300 K, without spin–orbit coupling. The plasma frequency is Drude's, unscreened. All electrons are taken to have one mean free path λ, which isn't calculated. Correlations that make electrons heavier are left out.", "These are the figures of the magnetic order that is given, and can change much with that order.", "The remaining notes are on the crystal's structure and ground state.", "r²SCAN can give a metal moments that are too large, or that the real one lacks, and can choose the wrong order."], "structure": {"cell": {"a": 4.166, "c": 10.242}, "sites": [["Ca", "2g", 0, 0.5, 0.253], ["Mn", "1a", 0, 0, 0], ["Rh", "1c", 0.5, 0.5, 0.5], ["Rh", "1d", 0, 0, 0.5], ["Rh", "2g", 0, 0.5, 0.8661], ["Ge", "1b", 0.5, 0.5, 0], ["Ge", "2g", 0, 0.5, 0.6266]], "relaxed_in": "r²SCAN", "starting_structure": "a calculated one from the Alexandria database"}, "values": {"plasma_frequency_eV": 2.74, "rms_fermi_velocity_1e5_m_per_s": 3.77, "resistivity_times_mean_free_path_1e-16_ohm_m2": 26.8, "lowest_plasma_frequency_eV": 2.7, "highest_plasma_frequency_eV": 2.82, "resistivity_times_mean_free_path_along_best_axis_1e-16_ohm_m2": 25.5, "resistivity_times_mean_free_path_along_worst_axis_1e-16_ohm_m2": 27.5}, "ground_state": {"method": "r²SCAN", "program": "dft", "energy_above_hull_meV_per_atom": 4, "magnetic_order": "antiferromagnetic"}, "notes_on_the_results": {"notes": ["The plasma frequency is 2.70 eV in the ab plane and 2.82 along c, with a root mean square of 2.74. On their own k-mesh, these sums have 0.36 states per eV and atom at the Fermi level.", "The resistivity times λ is 27.5 × 10⁻¹⁶ Ω m² in the ab plane and 25.5 along c, with a harmonic mean of 26.8."]}, "run_times": {"this_property": ["r²SCAN single point with band energies, 5 runs (20 atoms, 294 k-points, spin-polarised): from 49 s (bands at 30 k-points) to 3.9 min (bands at 320 k-points) on 16 vCPUs (AMD EPYC), summing to 12 min.", "BoltzTraP2, band interpolation and Boltzmann transport, 3 runs (20 atoms, 14 bands): from 3 s (72 irreducible k-points) to 4 s (30 irreducible k-points) on 4 vCPUs (AMD EPYC), summing to 10 s.", "Together these used 3.3 vCPU-hours."]}}